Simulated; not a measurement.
{"formula": "KTmMgBr6", "space_group": "P-31c", "property": "band gap", "method": {"name": "HSE06, without phonons or spin–orbit coupling", "program": "our DFT code"}, "notes": ["Real 4f levels can lie within the gap, and absorb light below it.", "The remaining notes are on the crystal's structure and ground state.", "Tm is calculated as trivalent, with its 4f electrons held in the core, so their moment and levels are left out. Its PAW file is pslibrary's, regenerated with an added f projector that was set by agreement with VASP.", "Tm's empty 4f level may really lie below the conduction band, and narrow the gap."], "values": {"band_gap_eV": 5.73, "gap_type": "indirect, but nearly direct", "valence_top_at": "M", "conduction_bottom_at": "Γ", "least_direct_gap_eV": 5.76, "least_direct_gap_at": "Γ"}, "structure": {"cell": {"a": 7.004, "c": 13.906}, "sites": [["K", "2b", 0, 0, 0], ["Tm", "2c", "1/3", "2/3", 0.25], ["Mg", "2d", "2/3", "1/3", 0.25], ["Br", "12i", 0.008, 0.3732, 0.6377]], "relaxed_in": "r²SCAN+rVV10", "starting_structure": "a calculated one from the Alexandria database"}, "ground_state": {"method": "r²SCAN+rVV10", "program": "our DFT code", "energy_above_hull_meV_per_atom": 15, "band_gap_eV": 5.03, "magnetic_order_without_4f_moments": "none"}, "notes_on_the_results": {"on_the_method": {"known_error": "In our tests on ten ionic halides to which it gave 4 to 6 eV, HSE06 was 1.1 to 2.6 eV narrower than the measured band gap."}}, "run_times": {"this_property": ["Our DFT code, HSE06 single point with band energies (18 atoms, 12 k-points, bands at 4 k-points): 3.6 min on 16 vCPUs (Intel Xeon)."]}}